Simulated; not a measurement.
{"formula": "CdS2O6F2", "space_group": "P-3", "property": "relaxed structure and formation energy", "method": {"name": "r²SCAN+rVV10", "program": "dft", "known_error": "On layered crystals in our tests, it missed measured formation enthalpies by 0.08 eV per atom and volumes by 1.9% on average. Its competing phases and elements may have used any of our builds. Put on one zero, their energies agreed within 0.13 meV per atom in nine of ten, but about one magnetic run in fifty ended in another state."}, "notes": ["A learned potential took the relaxation's first steps, and DFT finished it. No distortion of lower symmetry was looked for, except any that an order of spins or orbitals brings, so the crystal may be unstable against one.", "The hull is built from a list of measured and predicted phases of these elements, in the same method. Most of those were relaxed by a learned potential and then loosely by DFT, which in a few left the potential's cell as it was.", "Our list of phases has no other structure of this formula, so none was compared.", "The gap in r²SCAN+rVV10 is typically 20 to 30% too narrow, by our tests."], "structure": {"cell": {"a": 5.129, "c": 6.888}, "sites": [["Cd", "1a", 0, 0, 0], ["S", "2d", "1/3", "2/3", 0.2423], ["O", "6g", 0.0651, 0.3865, 0.1927], ["F", "2d", "1/3", "2/3", 0.4685]], "relaxed_in": "r²SCAN+rVV10", "before_relaxation": {"source": "a calculated one from the Alexandria database", "space_group": "P-3", "cell": {"a": 5.372, "c": 7.051}, "sites": [["Cd", "1a", 0, 0, 0], ["S", "2d", "1/3", "2/3", 0.2349], ["O", "6g", 0.0883, 0.3875, 0.1873], ["F", "2d", "1/3", "2/3", 0.46]]}}, "values": {"formation_energy_eV_per_atom": -1.658, "energy_above_hull_meV_per_atom": 0, "cohesive_energy_eV_per_atom": 4.05, "band_gap_eV": 5.24, "gap_is_direct": false, "least_direct_gap_eV": 6.03, "density_g_per_cm3": 3.29, "volume_Å3_per_atom": 14.27, "magnetic_order": "none", "dimensions_of_bonding": 2, "is_polar": false, "nearest_neighbours_Å": {"S–O": 1.45, "S–F": 1.56, "Cd–O": 2.27}, "neighbours": {"Cd": "6 O at 2.27 Å [CdO₆ octahedron]", "S": "3 O at 1.45 Å and 1 F at 1.56 Å", "O": "1 S at 1.45 Å and 1 Cd at 2.27 Å (S–O–Cd 131°)", "F": "1 S at 1.56 Å"}, "lowest_mixture_of_other_formulas": [{"formula": "CdSO4", "space_group": "Pmn2_1", "share_of_atoms": 0.545, "formation_energy_eV_per_atom": -1.585, "structure_is_from": "the Materials Project"}, {"formula": "SO2F2", "space_group": "P4_12_12", "share_of_atoms": 0.455, "formation_energy_eV_per_atom": -1.669, "structure_is_from": "the Materials Project"}], "energy_above_that_mixture_meV_per_atom": -35}, "notes_on_the_results": {"notes": ["Through its 6 O, Cd shares corners with 6 S. Through its 3 O and 1 F, S shares corners with 3 Cd.", "The strongest bonds, judged by their lengths, form layers, and the shortest contact between those is F–F at 2.99 Å.", "The formation energy is relative to hcp Cd, orthorhombic S₈, O₂ molecules and F₂ molecules.", "No moments survive from a start with parallel spins.", "The band gap is indirect, from L to Γ. The least direct gap lies at a point near k = (0.07, 0, 0). Here k is in the reciprocal axes of the conventional cell."]}, "run_times": {"relaxation_and_ground_state": ["The learned potential PET-MAD, first guess at the structure, which DFT may not use (11 atoms): 19 s on 4 vCPUs (Intel Xeon).", "r²SCAN+rVV10 single point (11 atoms, 72 k-points, spin-polarised): 9 s on 4 vCPUs (Intel Xeon 6975P-C).", "r²SCAN+rVV10 relaxation (11 atoms, 72 k-points, 9 steps): 12 s on 4 vCPUs (AMD EPYC 9R45).", "r²SCAN+rVV10 relaxation (11 atoms, 288 k-points, 2 steps): 4 s on 16 vCPUs (AMD EPYC).", "r²SCAN+rVV10 single point with band energies, 2 runs (11 atoms, 72 k-points): 6 s (bands at 68 k-points) and 10 s (bands at 36 k-points) on 4 vCPUs.", "r²SCAN+rVV10 single point with band energies (11 atoms, 72 k-points, bands at 21 k-points): 3 s on one H100 GPU.", "Together these used 4.8 vCPU-minutes and 3 s of an H100."]}}